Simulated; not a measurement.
{"property": "core-level binding energies and their shifts (XPS)", "surface": "hydroxylated anatase TiO₂(001), with 4.7 terminal OH per nm²", "species": "What this step leaves on the surface.", "step": "First ligand exchange, on hydroxylated anatase TiO₂(001), with 4.7 terminal OH per nm²: Ti(C₅Me₅)(OMe)₃ binds at O–H and loses OMe as MeOH", "equation": "O–H* + Ti(C₅Me₅)(OMe)₃ → O–Ti(C₅Me₅)(OMe)₂* + MeOH", "notation": "A star marks what is bound to the surface. C₅Me₅ is pentamethylcyclopentadienyl and OMe is methoxo.", "molecules": ["Ti(C₅Me₅)(OMe)₃, trimethoxo(pentamethylcyclopentadienyl)titanium", "MeOH, methanol"], "structure_from": "r²SCAN+rVV10 in our DFT code relaxed it, after a search with a learned potential. In that functional the step's energy is -1.02 eV, where a negative one is downhill. That doesn't show that the step occurs, and the product may have lower forms.", "series": ["Core levels after a step on several surfaces: Ti(C₅Me₅)(OMe)₃ binds at X–H and loses OMe as MeOH, changing the surface", "Core levels after a step on hydroxylated anatase TiO₂(001), with 4.7 terminal OH per nm²: a precursor of Ti binds at O–H and loses OMe as MeOH, changing the rest of the precursor", "Core levels after a step on hydroxylated anatase TiO₂(001), with 4.7 terminal OH per nm²: Ti(C₅Me₅)(OMe)₃ binds at O–H and loses L as HL, changing which ligand L reacts", "Core levels after a step on hydroxylated anatase TiO₂(001), with 4.7 terminal OH per nm²: Ti(C₅Me₅)(OMe)₃ loses one OMe after another, the first as it arrives from the gas, changing the number of ligands already lost"], "slab": "The slab was cut from the bulk crystal, with 4 trilayers, of which the lowest 2 are held. Split water has opened every third row of its Ti–O–Ti bridges, at places that were sought with the learned potential PET-MAD and ranked in r²SCAN+rVV10. Its back has the same ending, which is held too. Here its cell has 80 O, 37 Ti, 32 H and 12 C in all, on 1.28 nm², which makes 0.78 of the added species per nm². The spacing of the opened rows is this cell's, and the slab leaves out the real clean face's reconstruction. One OH in six gives no hydrogen bond.", "definition": "A binding energy is the energy that takes one electron out of that atom's core shell, with the other electrons relaxed and the nuclei held, as in the main line of an X-ray photoelectron spectrum (XPS). It counts from the clean face's vacuum level, with the substrate's own lines held where they are on the clean face, as spectra are aligned in practice. A measured spectrum counts from the sample's Fermi level, and so lies several eV lower, so it's the distances between the lines here, the substrate's included, that compare with one. A shift is this line less the other, so that a positive one is a higher binding energy. Its initial-state part is the change in the depth of the shell's Kohn–Sham level without a hole, and its final-state part is the rest, which is negative where the hole is better screened. Satellites, multiplets and vibrations are left out.", "method": "Plane-wave PAW DFT in VASP 6.6.1, in r²SCAN, HSE06 and PBEsol, all on that one structure, with a cutoff of 450 eV, real-space projectors, Gaussian smearing of 0.05 eV, a shifted 2×2 mesh, and the Coulomb kernel cut off across the vacuum. The PAW files are O, Ti_sv, H and C. Each energy is the difference of two self-consistent total energies, with and without the hole (ΔSCF). The hole is spherical and has no spin, and the rest of the core is frozen. The runs have no spin. The electron leaves the slab. Our own classical correction turns the thin slab, with a hole in every cell, into a thick solid with one hole. It treats the hole as a charge in a layered dielectric (after Komsa and Pasquarello, Phys. Rev. Lett. 110, 095505, 2013), whose permittivity is the slab's own answer to a field in r²SCAN. With a hole the bands' fillings are held, with few or no empty bands, so VASP's warnings of too few bands and of their order are expected. The energy is minimised until a step gains under 3 meV, or for at most 16 steps (twice, if those still gain over 30), in PBEsol from the ground state's orbitals, and then in each other functional from the last one's. That aims at the state which grows out of the ground state, though where the hole pulls an empty level down, electrons can drift into it. HSE06 took one point of that mesh, plus r²SCAN's change from there to the whole mesh. Charges are Bader's, from critic2, and count the hole's own. They're only a rough guide to a shift, since a hole makes its atom's basin swell, and the border between two atoms of one element moves easily. So a species' gain of Bader electrons overstates what the hole draws from the slab, most of all where its atom is bonded to the surface. A bond here is a distance within about 0.4 Å of the sum of two covalent radii.", "scale": "The calculation gives only differences, so each functional is made to match one measured line of each element, which no shift depends on: Ti 2p3/2 at 453.8 eV from the Fermi level in titanium (as given by the X-Ray Data Booklet), with HSE06 made to match r²SCAN on TiCl4 gas instead; O 1s at 539.9 eV in H2O gas (as given by Ozaki et al., 2016); C 1s at 290.84 eV in CH4 gas (as given by Wang and Chong, 2025). ", "known_errors": "Our lab check was on OH, water and small molecules on oxides, half of them on TiO₂. r²SCAN missed 14 measured shifts between two lines of one element in one sample by 0.30 eV on average, or 11% of their mean size (HSE06 by 0.31 eV and PBEsol by 0.29 eV), and by 1.1 at most, and had the right sign in 14 of the 14 of 0.2 eV or more. It missed 4 distances between lines of unlike elements by 0.34 eV on average, or 0.16% (HSE06 by 0.26 eV and PBEsol by 0.53 eV), and by 0.5 at most. That met our own marks. It had no case like this one, with such a species on this sort of substrate, so these values' errors may be larger. A transition metal's own line in a compound is less sure: r²SCAN missed 6 measured shifts of Ti, Cr, Fe and Co between gases by 0.45 eV on average, or 18% (HSE06 by 0.30 eV). The scale of Ti is set in a metallic crystal, and carries over to other materials less well. On such scales r²SCAN's binding energies of gases were off from measurements by -0.1 to +0.1 eV for Sn, -1.2 to -0.3 eV for Ti, -1.1 to -0.3 eV for Cr, +0.3 to +0.4 eV for Fe and +0.2 to +0.9 eV for Co (at most 0.3%), and no other element was tested. A distance between such a line and another element's has that error too, and shifts between like compounds should be surer. On the molecules by which we chose the PAW files, r²SCAN's shifts differed on average from those of all-electron PySCF, whose whole core relaxes, by 0.09 eV for Ti (3%; 3 molecules; 0.10 eV in the final-state part alone), 0.03 eV for O (2%; 8 molecules; 0.05 eV in the final-state part alone) and 0.05 eV for C (1%; 10 molecules; 0.03 eV in the final-state part alone). In tests on a few insulators and semiconductors, a line moved by 0.03 eV on average and 0.16 at most with the holes twice as far apart, at the same coverage (21 holes, in PBEsol); by 0.03 eV on average and 0.10 at most with a thicker slab (9 holes, in PBEsol); by 0.01 eV on average and 0.08 at most with a finer k-mesh (15 holes, in PBEsol); by 0.03 eV on average and 0.13 at most with a cutoff of 600 eV and exact projectors (9 holes, in r²SCAN). Between our thin slabs of one compound, the distance of the substrate's own lines from each other varies by up to about 0.4 eV (0.7 in SrTiO₃). No shift of a surface species from a free molecule was checked against measurements, and such a one also has the error of the face's vacuum level. The lines are for this coverage, and include the field of the species in the other cells. In three PBEsol tests outside metals, a quarter of the coverage moved a line by 0.14 to 0.37 eV, or 14 to 27% of the species' change to the vacuum level. A line also depends on its structure: bonds 0.02 Å shorter moved one molecule's Hf 4f by 0.22 eV.", "substrate": {"about": "Its own lines are of a hole on one atom near the clean slab's middle, which is only 5 Å under its outermost atoms, moved by their initial-state shifts to the mean of that element's atoms there.", "binding_energy_eV": {"Ti 2p3/2": {"r²SCAN": 463.5, "HSE06": 463.84, "PBEsol": 463.03}, "O 1s": {"r²SCAN": 535.65, "HSE06": 535.76, "PBEsol": 535.69}}, "standard_deviation_of_those_atoms'_levels_in_r²SCAN_eV": {"Ti": 0.06, "O": 0.12}, "electronic_permittivity_in_the_slab's_middle_in_r²SCAN": 5.6, "change_of_the_vacuum_level_from_the_clean_face's_in_r²SCAN_eV": -1.04}, "lines": [{"line": "Ti 2p3/2", "atom": "Ti1", "which_is": "Ti in C12H21O2Ti, bonded to 2 O and 5 C, and to O of the surface", "atoms_like_it_with_itself": 1, "bond_lengths_ang": {"O": [1.79, 1.85], "C": [2.36, 2.37, 2.38, 2.38, 2.38], "surface O": [1.92]}, "height_over_the_clean_face's_outermost_heavy_atom_ang": 1.8, "binding_energy_eV": {"r²SCAN": 461.95, "HSE06": 461.96, "PBEsol": 461.7}, "shifts": [{"from": "the substrate's own line", "eV": {"r²SCAN": -1.55, "HSE06": -1.88, "PBEsol": -1.34}, "initial-state_part_in_r²SCAN_eV": -1.6, "final-state_part_in_r²SCAN_eV": 0.05}, {"from": "free Ti(C5Me5)(OMe)3's Ti bonded to 3 O and 5 C", "eV": {"r²SCAN": 0.48, "HSE06": 0.49, "PBEsol": 0.46}, "initial-state_part_in_r²SCAN_eV": 1.43, "final-state_part_in_r²SCAN_eV": -0.95}], "in_r²SCAN": {"bader_charge_without_and_with_the_hole_e": [2.08, 1.82], "species'_gain_of_bader_electrons_with_the_hole": 0.24, "correction_for_the_hole's_images_already_included_eV": 3.06}}, {"line": "O 1s", "atom": "O2", "which_is": "O in C12H21O2Ti, bonded to C and Ti", "atoms_like_it_with_itself": 2, "bond_lengths_ang": {"C": [1.41], "Ti": [1.85]}, "hydrogen_bonds": ["accepted from O, 2.09 Å from the H"], "height_over_the_clean_face's_outermost_heavy_atom_ang": 1.9, "binding_energy_eV": {"r²SCAN": 536.4, "HSE06": 536.37, "PBEsol": 536.51}, "shifts": [{"from": "the substrate's own line", "eV": {"r²SCAN": 0.74, "HSE06": 0.62, "PBEsol": 0.83}, "initial-state_part_in_r²SCAN_eV": -0.32, "final-state_part_in_r²SCAN_eV": 1.06}, {"from": "free Ti(C5Me5)(OMe)3's O bonded to C and Ti", "eV": {"r²SCAN": 0.17, "HSE06": 0.19, "PBEsol": 0.15}, "initial-state_part_in_r²SCAN_eV": 1.21, "final-state_part_in_r²SCAN_eV": -1.04}], "in_r²SCAN": {"bader_charge_without_and_with_the_hole_e": [-1.14, -0.7], "species'_gain_of_bader_electrons_with_the_hole": 0.13, "range_of_the_like_atoms'_initial-state_shifts_from_this_one_eV": [0.0, 0.31], "correction_for_the_hole's_images_already_included_eV": 3.01}}, {"line": "C 1s", "atom": "C3", "which_is": "C in C12H21O2Ti, bonded to 3 H and O", "atoms_like_it_with_itself": 2, "bond_lengths_ang": {"H": [1.09, 1.1, 1.1], "O": [1.41]}, "height_over_the_clean_face's_outermost_heavy_atom_ang": 2.7, "binding_energy_eV": {"r²SCAN": 291.45, "HSE06": 291.48, "PBEsol": 291.37}, "shifts": [{"from": "free Ti(C5Me5)(OMe)3's C bonded to 3 H and O", "eV": {"r²SCAN": 0.0, "HSE06": 0.02, "PBEsol": -0.04}, "initial-state_part_in_r²SCAN_eV": 0.95, "final-state_part_in_r²SCAN_eV": -0.95}], "in_r²SCAN": {"bader_charge_without_and_with_the_hole_e": [0.53, -0.54], "species'_gain_of_bader_electrons_with_the_hole": 0.11, "range_of_the_like_atoms'_initial-state_shifts_from_this_one_eV": [0.0, 0.17], "correction_for_the_hole's_images_already_included_eV": 3.06}}, {"line": "C 1s", "atom": "C4", "which_is": "C in C12H21O2Ti, bonded to 3 C and Ti", "atoms_like_it_with_itself": 5, "bond_lengths_ang": {"C": [1.41, 1.43, 1.49], "Ti": [2.38]}, "height_over_the_clean_face's_outermost_heavy_atom_ang": 3.4, "binding_energy_eV": {"r²SCAN": 289.78, "HSE06": 289.94, "PBEsol": 289.86}, "shifts": [{"from": "free Ti(C5Me5)(OMe)3's C bonded to 3 C and Ti", "eV": {"r²SCAN": 0.21, "HSE06": 0.24, "PBEsol": 0.17}, "initial-state_part_in_r²SCAN_eV": 1.05, "final-state_part_in_r²SCAN_eV": -0.84}], "in_r²SCAN": {"bader_charge_without_and_with_the_hole_e": [-0.12, -1.26], "species'_gain_of_bader_electrons_with_the_hole": 0.13, "range_of_the_like_atoms'_initial-state_shifts_from_this_one_eV": [-0.12, 0.13], "correction_for_the_hole's_images_already_included_eV": 3.12}}, {"line": "C 1s", "atom": "C5", "which_is": "C in C12H21O2Ti, bonded to 3 H and C", "atoms_like_it_with_itself": 5, "bond_lengths_ang": {"H": [1.09, 1.09, 1.09], "C": [1.49]}, "height_over_the_clean_face's_outermost_heavy_atom_ang": 4.2, "binding_energy_eV": {"r²SCAN": 290.5, "HSE06": 290.57, "PBEsol": 290.45}, "shifts": [{"from": "free Ti(C5Me5)(OMe)3's C bonded to 3 H and C", "eV": {"r²SCAN": 0.17, "HSE06": 0.2, "PBEsol": 0.14}, "initial-state_part_in_r²SCAN_eV": 0.92, "final-state_part_in_r²SCAN_eV": -0.75}], "in_r²SCAN": {"bader_charge_without_and_with_the_hole_e": [0.08, -1.08], "species'_gain_of_bader_electrons_with_the_hole": 0.11, "range_of_the_like_atoms'_initial-state_shifts_from_this_one_eV": [-0.4, 0.28], "correction_for_the_hole's_images_already_included_eV": 3.25}}, {"line": "O 1s", "atom": "O6", "which_is": "surface O bonded to Ti, and to Ti of the species", "atoms_like_it_with_itself": 1, "bond_lengths_ang": {"Ti": [1.79], "species Ti": [1.92]}, "hydrogen_bonds": ["accepted from O, 1.64 Å from the H"], "height_over_the_clean_face's_outermost_heavy_atom_ang": 0.1, "binding_energy_eV": {"r²SCAN": 535.64, "HSE06": 535.67, "PBEsol": 535.73}, "shifts": [{"from": "the substrate's own line", "eV": {"r²SCAN": -0.01, "HSE06": -0.08, "PBEsol": 0.05}, "initial-state_part_in_r²SCAN_eV": -0.24, "final-state_part_in_r²SCAN_eV": 0.23}], "in_r²SCAN": {"bader_charge_without_and_with_the_hole_e": [-1.14, -0.73], "correction_for_the_hole's_images_already_included_eV": 2.78}}], "agreement_of_the_functionals": {"shifts_whose_sign_they_agree_on": 6, "shifts_whose_sign_they_disagree_on": 0, "other_shifts_within_0.1_eV_of_zero_in_one_or_more": 2, "their_mean_span": "0.14 eV, or 34% of the shifts' mean size"}, "clean_face's_top_atoms'_binding_energies_in_r²SCAN_eV": ["O bonded to H and Ti, 0.1 Å deep: 536.17", "O bonded to H and Ti, 0.1 Å deep: 536.97", "Ti bonded to 5 O, 1.7 Å deep: 463.21", "O bonded to 2 Ti, 0.9 Å deep: 535.73", "O bonded to 3 Ti, 1.9 Å deep: 535.79", "O bonded to 3 Ti, 3.5 Å deep: 535.63"], "structure": {"about": "In Å, with z along the outward normal. The atoms with lines are numbered, and the rest of the species and the slab's nearest atoms follow.", "cell_ang": [[11.325, 0.0, 0.0], [0.0, 11.325, 0.0], [0.0, 0.0, 27.0]], "atoms": ["Ti1 0.00 0.00 0.00", "O2 1.15 -1.44 0.09", "C3 2.33 -1.54 0.87", "C4 -1.08 1.33 1.65", "C5 -0.60 -2.31 2.45", "O6 -0.85 -0.25 -1.70", "C -0.90 2.81 1.79", "C -0.37 0.30 2.33", "C 0.75 0.52 3.29", "C -0.96 -0.94 1.96", "C -2.01 -0.68 1.04", "C -2.89 -1.69 0.39", "C -2.09 0.73 0.86", "C -3.07 1.47 0.02", "H -1.77 3.25 2.28", "H -0.79 3.30 0.83", "H -0.02 3.05 2.40", "H 1.62 0.98 2.82", "H 1.08 -0.42 3.73", "H 0.44 1.18 4.10", "H -0.22 -2.93 1.64", "H -1.48 -2.81 2.87", "H 0.16 -2.27 3.23", "H -2.43 -2.68 0.37", "H -3.85 -1.78 0.92", "H -3.11 -1.42 -0.63", "H -3.67 2.15 0.64", "H -3.76 0.79 -0.47", "H -2.59 2.08 -0.75", "H 2.08 -1.75 1.92", "H 2.92 -0.62 0.81", "H 2.94 -2.37 0.49", "C 1.91 2.47 0.16", "O 1.15 1.35 -0.20", "H 2.94 2.32 -0.16", "H 1.89 2.63 1.24", "H 1.52 3.37 -0.33", "H -0.93 -1.88 -1.87", "Ti -0.95 0.68 -3.23", "H 1.71 -2.68 -1.49", "H -4.87 -1.94 -1.86", "O -5.21 -0.40 -1.97", "O 2.56 -2.81 -1.95", "O -4.74 -2.93 -1.88", "O 2.78 2.41 -2.70", "O -0.97 2.39 -2.70", "O -0.89 -2.86 -1.97", "H 3.02 -1.32 -1.91", "O 0.94 0.43 -3.72", "O 3.25 -0.35 -1.95", "O -4.70 2.40 -2.69", "O -2.87 0.39 -3.67", "H -6.18 -0.39 -1.81", "Ti -4.75 0.73 -3.36", "Ti 2.80 4.04 -3.49", "O 2.81 5.68 -2.69", "Ti 2.83 0.72 -3.33", "O -0.97 0.26 -5.23"]}, "run_times": ["the ground state of a slab in VASP, in PBEsol and then r²SCAN, with its answer to a field (161 atoms): 1,451 s on 16 vCPUs (Intel Xeon).", "the ground state of a slab in VASP, in PBEsol and then r²SCAN and then HSE06 (161 atoms): 5,371 s on 16 vCPUs (AMD EPYC).", "a core hole of a slab in VASP, in PBEsol and then r²SCAN, 6 runs (161 atoms): 774 to 1,537 s each on 16 vCPUs (AMD EPYC, Intel Xeon).", "a core hole of a slab in VASP, in PBEsol and then r²SCAN and then HSE06, 6 runs (161 atoms): 2,406 to 3,897 s each on 16 vCPUs (AMD EPYC, Intel Xeon)."]}